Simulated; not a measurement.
{"formula": "Dy2O3", "space_group": "Ia-3", "property": "relaxed structure and ground state", "method": {"name": "MS2", "program": "VASP 6.6.1", "in_general": "The crystal is relaxed with density functional theory in VASP, a plane-wave PAW code, using MS2, a meta-GGA functional, with spin. DFT starts from a learned potential's guess (PET-MAD or PET-OMat) where that lies near the starting structure, and from the starting structure too where the guess goes far. A few collinear magnetic orders are tried wherever a moment survives, and the relaxation keeps the starting symmetry unless such an order lowers it. All this is at 0 K, for perfectly ordered crystals, without zero-point energy, spin–orbit coupling, a Hubbard U or long-range dispersion forces. VASP gives the energies, forces and stresses, and our own optimiser moves the atoms and the cell, with the stress corrected for the finite cutoff. In our tests, runs on one structure settled in states up to 0.17 eV per atom apart, and volumes were up to 8% too small.", "caveats": ["Holding 4f in the core can leave false steps in formation energy against La and Lu, which keep it in the valence. We haven't measured them in MS2. A frozen 4f shell overstates the lanthanides' contraction. In our r²SCAN tests against measured cells, insulators' volumes were typically 2% too large with Pr or Nd and 1 to 2% too small with Dy to Tm, against 0.5% too large with Y, La or Lu.", "Our PAW files hold the 4f electrons of Dy in the core, as those of a trivalent ion, so its 4f moments and levels are left out unless a method treats that shell by name."]}, "notes": ["Dy is calculated as trivalent, with its 4f electrons held in the core, so their moment and levels are left out.", "Holding 4f in the core can leave false steps in formation energy against La and Lu, which keep it in the valence. We haven't measured them in MS2. A frozen 4f shell overstates the lanthanides' contraction. In our r²SCAN tests against measured cells, insulators' volumes were typically 2% too large with Pr or Nd and 1 to 2% too small with Dy to Tm, against 0.5% too large with Y, La or Lu."], "values": {"volume_Å3_per_atom": 14.65, "density_g_per_cm3": 8.46, "formation_energy_eV_per_atom": -3.656, "band_gap_eV": 4.2, "least_direct_gap_eV": 4.23, "magnetic_order_without_4f_moments": "none"}, "structure": {"cell": {"a": 10.542}, "sites": [["Dy", "8a", 0, 0, 0], ["Dy", "24d", 0.282, 0, 0.25], ["O", "48e", 0.099, 0.1414, 0.629]], "relaxed_in": "MS2", "starting_structure": "a calculated one from the Materials Project", "before_relaxation": {"space_group": "Ia-3", "cell": {"a": 10.665}, "sites": [["Dy", "8a", 0, 0, 0], ["Dy", "24d", 0.2821, 0, 0.25], ["O", "48e", 0.0989, 0.1411, 0.6293]]}}, "notes_on_the_results": {"notes": ["Relaxed Dy₂O₃: space group Ia-3, 40 atoms in the primitive cell, 14.65 Å³ per atom, 8.46 g/cm³", "Neighbours: Dy1 has 6 O at 2.27 Å [DyO₆ octahedron, angles 79 to 101°]. Dy2 has 6 O (4 at 2.24 and 2 at 2.33 Å). O has 4 Dy (2 at 2.24, 1 at 2.27 and 1 at 2.33 Å). The shortest Dy–Dy distance is 3.50 Å.", "Formation energy: −3.656 eV per atom, from hcp Dy (space group P6_3/mmc) and O₂ molecules.", "Magnetism: no moments survive from a start with parallel spins. Dy's 4f moment is left out, since its 4f electrons are held in the core.", "Band gap (MS2): 4.20 eV, indirect, from a point near k = (0.5, 0, 0) to Γ. At their nearest, the two edges' k-points lie 0.30 Å⁻¹ apart. The least direct gap is 4.23 eV, at Γ. Here k is in the reciprocal axes of the conventional cell."]}, "run_times": {"this_calculation": ["The learned potential PET-OMat, first guess at the structure, which DFT may not use (40 atoms): 10 s on 4 vCPUs (Intel Xeon).", "VASP, MS2 single point, 2 runs (40 atoms): 8.7 min (2×2×2 k-mesh, spin-polarised, light settings) and 13 min (32 k-points) on 4 vCPUs (Intel Xeon).", "The learned potential PET-OMat, finite-difference Hessian to precondition DFT's relaxation (40 atoms): 8 s on 4 vCPUs (Intel Xeon).", "VASP, MS2 relaxation (40 atoms, 2×2×2 k-mesh, 3 steps): 4.5 min on 16 vCPUs (Intel Xeon).", "VASP, MS2 single point with band energies (40 atoms, 3×3×3 k-mesh, bands at 38 k-points): 22 min on 16 vCPUs (AMD EPYC).", "Together these used 8.6 vCPU-hours."]}}